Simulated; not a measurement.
{"formula": "SiP2", "space_group": "Pa-3", "property": "relaxed structure and ground state", "method": {"name": "r²SCAN+rVV10", "program": "dft", "in_general": "The crystal is relaxed with density functional theory in a plane-wave PAW code, using r²SCAN+rVV10, with spin. That is r²SCAN, a meta-GGA functional, with the nonlocal rVV10 term for dispersion forces. DFT starts from a learned potential's guess (PET-MAD or PET-OMat) where that lies near the starting structure, and from the starting structure too where the guess goes far. A few collinear magnetic orders are tried wherever a moment survives, and the relaxation keeps the starting symmetry unless such an order lowers it. All this is at 0 K, for perfectly ordered crystals, without zero-point energy, spin–orbit coupling or a Hubbard U."}, "structure": {"cell": {"a": 5.715}, "sites": [["Si", "4a", 0, 0, 0], ["P", "8c", 0.3912, 0.3912, 0.3912]], "relaxed_in": "r²SCAN+rVV10", "starting_structure": "a measured one from the Crystallography Open Database", "before_relaxation": {"space_group": "Pa-3", "cell": {"a": 5.691}, "sites": [["Si", "4a", 0, 0, 0], ["P", "8c", 0.3906, 0.3906, 0.3906]]}}, "values": {"volume_Å3_per_atom": 15.55, "density_g_per_cm3": 3.2, "formation_energy_eV_per_atom": -0.172, "cohesive_energy_eV_per_atom": 4.14, "band_gap_eV": 0.0, "magnetic_order": "none"}, "measured": ["Measured at an unlisted temperature: a = 5.691 Å (Zeitschrift für Kristallographie 167, 1, 1984; COD 8104412). The relaxed volume is 1.3% larger. In the measured cell, the relaxed fractional coordinates put every atom within 0.01 Å of its measured place."], "notes_on_the_results": {"notes": ["Relaxed SiP₂: space group Pa-3, 12 atoms in the primitive cell, 15.55 Å³ per atom, 3.20 g/cm³", "Neighbours: Si has 6 P at 2.40 Å [SiP₆ octahedron, angles 86 to 94°]. P has 1 P at 2.15 Å and 3 Si at 2.40 Å.", "Formation energy: −0.172 eV per atom, from Si (space group Fd-3m) and black P (space group Cmce; measured enthalpies start from red P or else from white P, which lies higher).", "Magnetism: no moments survive from a start with parallel spins.", "Band gap (r²SCAN+rVV10): none, as the valence and conduction bands overlap, by at least 0.64 eV. The density of states at the Fermi level, averaged over about 0.1 eV, is 0.12 per eV per atom."]}, "run_times": {"this_calculation": ["r²SCAN+rVV10 single point, 4 runs (12 atoms): from 5 s (54 k-points, spin-polarised) to 6 s (250 k-points, spin-polarised, light settings) on 4 vCPUs (AMD EPYC), summing to 22 s.", "r²SCAN+rVV10 relaxation (12 atoms, 250 k-points, 5 steps): 8 s on 16 vCPUs (Intel Xeon).", "r²SCAN+rVV10 single point with band energies, 2 runs (12 atoms, 250 k-points): 6 s (bands at 249 k-points) and 12 s (bands at 69 k-points) on 16 vCPUs.", "r²SCAN+rVV10 single point with band energies (12 atoms, 250 k-points, bands at 9 k-points): 5 s on 4 vCPUs (AMD EPYC).", "Together these used 8.7 vCPU-minutes."]}}